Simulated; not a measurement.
{"material": "amorphous Co₄₂Fe₃₉B₁₉", "nominal_atomic_percent": {"B": 19.0, "Co": 42.0, "Fe": 39.0}, "how_its_cells_were_made": "The learned potential PET-OMat-S 1.0 cooled 4 melts of about 100 atoms (starting temperature 2600 to 2800 K) at 71 to 78 K/ps, with its pressure corrected to DFT's, to 45% of their starting temperature, and then to 300 K in a few ps. VASP, in r²SCAN at one k-point, with collinear spin from a ferromagnetic start, then relaxed each glass's atoms and volume at 0 K. So fast a quench leaves more disorder than a real glass has, and the composition may really crystallise or unmix.", "cell": "Number 3 of 4. One cell's values scatter about the glass's.", "atoms_in_the_cell": {"B": 19, "Co": 41, "Fe": 38}, "structure": {"method": "A learned potential's quench, relaxed in r²SCAN by VASP.", "cubic_cell_side_angstrom": 10.005, "positions_angstrom": {"B": [[1.06, 4.42, 6.3], [1.13, 8.57, 6.26], [8.46, 4.59, 0.63], [9.61, 1.13, 6.0], [9.47, 3.54, 3.77], [9.5, 9.78, 9.55], [2.23, 6.57, 9.56], [3.77, 5.85, 6.56], [1.21, 9.13, 2.85], [4.23, 8.38, 3.74], [4.24, 9.23, 0.83], [7.8, 2.27, 8.39], [4.56, 3.15, 9.88], [4.09, 4.63, 3.85], [2.89, 2.09, 5.59], [0.3, 1.15, 0.29], [3.1, 2.58, 8.97], [7.07, 7.15, 1.96], [1.7, 4.16, 1.32]], "Co": [[0.02, 5.14, 4.78], [2.05, 4.28, 3.29], [1.72, 2.8, 7.42], [3.91, 2.61, 3.82], [5.75, 0.0, 6.55], [6.28, 1.57, 4.17], [0.07, 9.49, 4.58], [1.2, 2.87, 9.83], [6.42, 7.44, 9.77], [4.48, 7.65, 5.7], [4.38, 0.5, 2.56], [3.8, 6.84, 8.3], [7.24, 0.42, 2.5], [3.66, 1.28, 7.37], [9.16, 3.7, 8.89], [0.99, 2.74, 4.97], [1.56, 0.62, 6.17], [8.8, 6.6, 1.21], [5.35, 5.14, 9.45], [3.94, 1.01, 9.92], [7.88, 5.55, 6.19], [7.6, 3.62, 4.88], [5.97, 9.2, 4.22], [7.55, 1.66, 6.46], [6.08, 0.13, 0.43], [2.08, 5.23, 7.8], [1.96, 0.93, 3.61], [4.2, 6.86, 0.76], [1.2, 7.56, 8.08], [6.65, 5.27, 1.43], [5.79, 6.22, 7.39], [1.95, 6.19, 1.57], [3.1, 2.57, 1.55], [5.6, 8.44, 2.04], [7.89, 9.6, 5.49], [9.58, 9.33, 7.22], [6.78, 7.3, 5.18], [9.75, 5.64, 7.4], [8.14, 8.27, 3.31], [2.96, 8.37, 2.21], [6.88, 3.43, 9.87]], "Fe": [[2.31, 8.64, 4.58], [2.79, 8.58, 9.65], [1.85, 6.62, 5.92], [9.09, 7.77, 8.99], [7.97, 5.74, 3.6], [8.04, 3.08, 2.24], [3.09, 6.42, 3.73], [2.99, 4.62, 9.79], [2.05, 0.42, 1.25], [0.44, 5.46, 9.76], [5.72, 1.8, 8.48], [7.52, 9.98, 8.47], [5.97, 3.89, 3.32], [4.19, 4.64, 1.81], [9.28, 3.29, 6.53], [9.66, 1.45, 8.17], [1.79, 0.53, 8.74], [5.42, 5.07, 5.42], [8.83, 1.58, 4.12], [5.65, 2.26, 1.56], [3.05, 8.93, 7.09], [0.68, 8.2, 0.8], [4.25, 3.98, 7.69], [5.18, 2.53, 5.94], [8.17, 1.45, 0.35], [6.79, 3.88, 7.39], [5.0, 9.08, 8.56], [9.88, 4.76, 2.13], [7.43, 7.85, 7.3], [2.96, 4.24, 5.54], [9.39, 7.39, 5.59], [7.79, 5.69, 8.9], [5.45, 6.49, 3.33], [3.99, 0.35, 5.01], [0.64, 2.44, 2.26], [0.53, 7.11, 3.29], [9.65, 0.22, 2.12], [8.01, 8.86, 0.89]]}}, "density": {"method": "The volume that VASP's r²SCAN gave after the learned potential's quench.", "known_error": "Against 31 measured amorphous metals it was 3% high on average, and its root-mean-square error in a change was 9%.", "g_per_cm3": 7.87}}